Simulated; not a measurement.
{"material": "rutile TiO₂ with 7 Sn for Ti in 8 formula units, with its cations in a quasi-random order, stress-free", "wanted": "its energy against competing phases", "series": ["rutile TiO₂ with n times 1 Sn for Ti, with its cations in a quasi-random order, stress-free: the share changes", "rutile TiO₂ with 7 M for Ti in 8 formula units, with its cations in a quasi-random order, stress-free: M changes"], "method": "Plane-wave PAW DFT in VASP 6.6.1 (a patched build, r10), at 0 K and without spin, in a neutral periodic cell, TiSn₇O₁₆. It has a cutoff of 600 eV, mostly the GW potentials, a correction for Pulay stress, and 16 k-points, moved a quarter of a step off Γ. Its cations' order is the one in that cell whose pair correlations are nearest to a random alloy's. The learned potential PET-MAD searched for distortions from 34 shaken starts, and PBEsol relaxed its lowest minimum. Each functional relaxed the atoms and the lattice itself, and went on downhill wherever a vibration at Γ was unstable, alone or with a strain, whose stiffness was taken from the learned potential. So only distortions with this cell's period were tried. Each other phase has its own search and relaxations, in a cell and on a k-mesh of its own. The α-PbO₂-type and brookite cells had no test of their vibrations in DFT. HSE06's energies are for the r²SCAN+rVV10 structures, as PBEsol's on a fine k-mesh plus the hybrid's change from it on a coarse one.", "definitions": "A formula unit is that of the undoped host, TiO₂, with its share of any added or missing atoms. Energies have no zero-point or thermal part, and no surfaces. A cell's framework is the bonds of the cations on Ti's sites, up to 1.3 times each one's mean length. The cell counts as its phase while it keeps most of the ideal framework's bonds, gains few others, and keeps roughly its shape, so it may be tilted, distorted, or rebuilt around a dopant. Coordinations are Hoppe's effective ones. Other compounds of these elements, which weren't tried, may lie lower.", "known_errors": ["Against measurements, where the first method is judged by marks that were set beforehand.", "The enthalpy from undoped rutile to anatase, brookite and α-PbO₂-type TiO₂, in r²SCAN+rVV10, PBEsol, the LDA and HSE06: 3 changes are off by 169%, 287%, 240% and 305% of their mean size (mark 50%); the sign is right in 0, 0, 0 and 0 of 3 (mark 100%). That misses.", "No energy of splitting has a check against measurements.", "Every method here puts undoped anatase, brookite and α-PbO₂-type TiO₂ below rutile, though all three are measured to lie above it.", "In four cases, finer k-meshes moved these energies by up to 1.5 meV per formula unit (6% of that difference), and HSE06's by up to 4 meV (1% of that one).", "A doped cell is one arrangement, and not an average over them. So the arrangement, and the cell's shape, can decide the sign of a change, and of a trend with the share.", "The learned potential slightly favours polar forms. Of the first 135 cells that were searched again from another seed, two ended lower, by 1 and 4 meV per formula unit. "], "a_formula_unit_could_split_into": {"rutile TiO₂": 0.125, "rutile SnO₂": 0.875}, "the anatase phase's energy over the rutile one's, in meV per formula unit": {"r²SCAN+rVV10": 264.1, "PBEsol": 176.4, "LDA": 221.9, "HSE06": 156.8, "methods_agree_on_the_sign": "yes"}, "the α-PbO₂-type phase's energy over the rutile one's, in meV per formula unit": {"r²SCAN+rVV10": 19.6, "PBEsol": 19.2, "LDA": 11.7, "HSE06": 37.6, "methods_agree_on_the_sign": "yes"}, "the brookite phase's energy over the rutile one's, in meV per formula unit": {"r²SCAN+rVV10": 169.6, "PBEsol": 133.2, "LDA": 152.0, "HSE06": 133.5, "methods_agree_on_the_sign": "yes"}, "its energy over the compounds into which it could split, in meV per formula unit": {"r²SCAN+rVV10": 39.0, "PBEsol": 41.2, "LDA": 43.9, "HSE06": 39.9, "methods_agree_on_the_sign": "yes"}, "changes": {"from": "rutile TiO₂, stress-free", "the anatase phase's energy over the rutile one's, in meV per formula unit": {"r²SCAN+rVV10": 268.4, "PBEsol": 239.2, "LDA": 256.5, "HSE06": 248.1, "methods_agree_on_the_sign": "yes"}, "the α-PbO₂-type phase's energy over the rutile one's, in meV per formula unit": {"r²SCAN+rVV10": 46.2, "PBEsol": 41.6, "LDA": 40.2, "HSE06": 43.8, "methods_agree_on_the_sign": "yes"}, "the brookite phase's energy over the rutile one's, in meV per formula unit": {"r²SCAN+rVV10": 185.3, "PBEsol": 174.5, "LDA": 183.4, "HSE06": 174.3, "methods_agree_on_the_sign": "yes"}}, "each_phase_in_r²SCAN+rVV10": {"rutile": {"space_group": "Immm", "a_b_c_A": [4.728, 4.728, 3.172], "volume_per_formula_unit_A3": 35.46, "mean_bond_A_and_coordination": {"Sn": [2.058, 6.0], "Ti": [1.981, 6.0]}, "framework's_bonds": {"ideal": 48, "lost": 0, "new": 0}, "largest_shift_from_an_ideal_site_A": 0.08, "HSE06_gap_eV": 3.46}, "anatase": {"space_group": "P-42m", "a_b_c_A": [3.959, 3.959, 10.17], "volume_per_formula_unit_A3": 39.85, "mean_bond_A_and_coordination": {"Sn": [2.055, 6.0], "Ti": [1.978, 6.0]}, "framework's_bonds": {"ideal": 48, "lost": 0, "new": 0}, "largest_shift_from_an_ideal_site_A": 0.12, "HSE06_gap_eV": 3.73}, "α-PbO₂-type": {"space_group": "C2", "a_b_c_A": [4.703, 5.708, 5.182], "volume_per_formula_unit_A3": 34.78, "mean_bond_A_and_coordination": {"Sn": [2.061, 5.9], "Ti": [1.969, 5.8]}, "framework's_bonds": {"ideal": 48, "lost": 0, "new": 0}, "largest_shift_from_an_ideal_site_A": 0.12, "HSE06_gap_eV": 3.74}, "brookite": {"space_group": "P1", "a_b_c_A": [9.573, 5.688, 5.434], "volume_per_formula_unit_A3": 36.98, "mean_bond_A_and_coordination": {"Sn": [2.058, 6.0], "Ti": [1.97, 5.9]}, "framework's_bonds": {"ideal": 48, "lost": 0, "new": 0}, "largest_shift_from_an_ideal_site_A": 0.14, "HSE06_gap_eV": 3.64}, "rutile TiO₂": {"space_group": "P4_2/mnm", "a_b_c_A": [4.584, 4.584, 2.951], "volume_per_formula_unit_A3": 31.0, "mean_bond_A_and_coordination": {"Ti": [1.954, 6.0]}, "framework's_bonds": {"ideal": 48, "lost": 0, "new": 0}, "largest_shift_from_an_ideal_site_A": 0.0, "HSE06_gap_eV": 3.4}, "rutile SnO₂": {"space_group": "P4_2/mnm", "a_b_c_A": [4.747, 4.747, 3.201], "volume_per_formula_unit_A3": 36.07, "mean_bond_A_and_coordination": {"Sn": [2.061, 6.0]}, "framework's_bonds": {"ideal": 48, "lost": 0, "new": 0}, "largest_shift_from_an_ideal_site_A": 0.01, "HSE06_gap_eV": 2.91}}, "run_times": ["a search with the learned potential PET-MAD, 6 runs (24 atoms): 56 to 75 s each on 16 vCPUs (AMD EPYC).", "PBEsol relaxation in VASP, 14 runs (24 atoms): 69 to 585 s each on 16 vCPUs (AMD EPYC, Intel Xeon).", "PBEsol forces on displaced atoms in VASP, 13 runs (24 atoms): 512 to 1,425 s each on 16 vCPUs (AMD EPYC, Intel Xeon).", "r²SCAN+rVV10 relaxation in VASP, 8 runs (24 atoms): 337 to 1,492 s each on 16 vCPUs (AMD EPYC, Intel Xeon).", "PBEsol permittivity and Born charges by perturbation theory in VASP, 5 runs (24 atoms): 1,168 to 2,165 s each on 16 vCPUs (AMD EPYC).", "r²SCAN+rVV10 forces on displaced atoms in VASP, 11 runs (24 atoms): 663 to 1,286 s each on 16 vCPUs (AMD EPYC, Intel Xeon).", "r²SCAN+rVV10 relaxation under constant forces in VASP (24 atoms): 930 s on 16 vCPUs (AMD EPYC).", "r²SCAN+rVV10 levels on a fine mesh in VASP (24 atoms): 1,071 s on 16 vCPUs (AMD EPYC).", "PBEsol relaxation under constant forces in VASP (24 atoms): 249 s on 16 vCPUs (AMD EPYC).", "PBEsol levels on a fine mesh in VASP, 7 runs (24 atoms): 184 to 316 s each on 16 vCPUs (AMD EPYC, Intel Xeon).", "LDA relaxation in VASP, 6 runs (24 atoms): 75 to 877 s each on 16 vCPUs (AMD EPYC).", "LDA forces on displaced atoms in VASP, 4 runs (24 atoms): 286 to 798 s each on 16 vCPUs (AMD EPYC, Intel Xeon).", "LDA permittivity and Born charges by perturbation theory in VASP (24 atoms): 1,916 s on 16 vCPUs (AMD EPYC).", "LDA relaxation under constant forces in VASP (24 atoms): 296 s on 16 vCPUs (AMD EPYC).", "LDA levels on a fine mesh in VASP (24 atoms): 256 s on 16 vCPUs (AMD EPYC).", "HSE06 single point in VASP, 6 runs (24 atoms): 569 to 1,043 s each on 32 vCPUs (AMD EPYC, Intel Xeon).", "dielectric-dependent hybrid single point in VASP (24 atoms): 1,015 s on 32 vCPUs (AMD EPYC)."]}